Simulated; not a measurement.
{"formula": "Zr5Co2Pd", "space_group": "I4/mcm", "property": "Bader charges", "method": {"name": "r²SCAN, with Bader's analysis of the density", "program": "our DFT code", "known_error": "In our tests on over 100 crystals, our DFT code's and VASP's mean charges of an element differed by 0.01 e in the median, and by about 0.3 e at most, in perchlorates, where our DFT code's match a calculation with all the electrons."}, "notes": ["Sites are numbered by element in the order of the structure's list, and are given only where an element's atoms differ by 0.05 e or more.", "A Bader charge is not an oxidation state: in a salt it's usually smaller, and in an alloy it also counts how the atoms share the space.", "Our own script averages the atoms' charges, and gives any maximum of the density on a bond between two like atoms of a non-metal or metalloid to those atoms.", "Electrons between the atoms, as in an electride, count as an atom's unless the density has a maximum there.", "The remaining notes are on the crystal's structure and ground state.", "r²SCAN puts the magnetic metals Cr, Fe and Co too low in energy beside many of their compounds, so one that has been made can seem unstable, most of all where that element is among its competing phases."], "caution": "The crystal's structure or ground state is in some doubt; see the notes after the results.", "values": {"mean_charges_e": {"Zr": 1.17, "Co": -1.88, "Pd": -2.06}, "charges_of_unlike_sites_e": {"Zr1": 1.28, "Zr2": 1.14}, "mean_basin_volumes_Å3": {"Zr": 16.3, "Co": 20.3, "Pd": 26.6}}, "structure": {"cell": {"a": 7.267, "c": 11.246}, "sites": [["Zr", "4c", 0, 0, 0], ["Zr", "16l", 0.1562, 0.6562, 0.1411], ["Co", "8h", 0.3718, 0.8718, 0], ["Pd", "4a", 0, 0, 0.25]], "relaxed_in": "r²SCAN", "starting_structure": "a calculated one from the Alexandria database"}, "ground_state": {"method": "r²SCAN", "program": "our DFT code", "energy_above_hull_meV_per_atom": 65, "magnetic_order": "antiferromagnetic", "kind_of_order_is_decided_in_this_method": false}, "notes_on_the_results": {"notes": ["The remaining notes are on the crystal's structure and ground state.", "The magnetic order is undecided, since the lowest states are too close to rank with confidence. DFT often gives a metal weak moments that the real one lacks, so this one's may not be real."]}, "run_times": {"this_property": ["Our DFT code, r²SCAN single point with Bader charges (32 atoms, 150 k-points, spin-polarised): 3.5 min on 16 vCPUs (Intel Xeon)."]}}